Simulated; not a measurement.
{"formula": "CoNi", "space_group": "P4/mmm", "property": "relaxed structure and formation energy", "method": {"name": "r²SCAN", "program": "dft", "known_error": "On magnetic metals in our tests, it missed measured formation enthalpies by 0.08 eV per atom and volumes by 2% on average."}, "notes": ["A learned potential took the relaxation's first steps, and DFT finished it. No distortion of lower symmetry was looked for, except any that an order of spins or orbitals brings, so the crystal may be unstable against one.", "The hull is built from a list of measured and predicted phases of these elements, in the same method. Most of those were relaxed by a learned potential and then loosely by DFT, which in a few left the potential's cell as it was.", "In our tests the cohesive energies of 22 transition metals missed by 0.4 eV per atom on average, and a compound carries its elements' errors in proportion.", "The states at the Fermi level are averaged over about 0.1 eV.", "The formation energy is relative to ferromagnetic fcc Co (lower in r²SCAN than its usual form) and ferromagnetic fcc Ni.", "r²SCAN puts the magnetic metals Cr, Fe and Co too low in energy beside many of their compounds, so one that has been made can seem unstable, most of all where that element is among its competing phases. In our tests, the formation energies of CoSb, Co₂P, Zr₂Co, HfCo₂, FeGe, FeSi and Cr₃Si lay about 0.1 to 0.2 eV per atom above measured ones, but those of Pt's alloys with Cr or Fe (CrPt₃, FePt, FePt₃ and Fe₃Pt) lay about as far below.", "r²SCAN can give a metal moments that are too large, or that the real one lacks, and can choose the wrong order."], "structure": {"cell": {"a": 2.43, "c": 3.602}, "sites": [["Co", "1a", 0, 0, 0], ["Ni", "1d", 0.5, 0.5, 0.5]], "relaxed_in": "r²SCAN", "before_relaxation": {"source": "a calculated one from the Alexandria database", "space_group": "P4/mmm", "cell": {"a": 2.46, "c": 3.594}, "sites": [["Co", "1a", 0, 0, 0], ["Ni", "1d", 0.5, 0.5, 0.5]]}}, "values": {"formation_energy_eV_per_atom": -0.013, "energy_above_hull_meV_per_atom": 12, "cohesive_energy_eV_per_atom": 4.7, "band_gap_eV": 0.0, "states_at_fermi_level_per_eV_per_atom": 0.62, "unenhanced_sommerfeld_coefficient_mJ_per_K2_per_mol_of_atoms": 1.46, "density_g_per_cm3": 9.19, "volume_Å3_per_atom": 10.63, "magnetic_order": "ferromagnetic", "kind_of_order_is_decided_in_this_method": true, "net_moment_μB_per_formula_unit": 2.58, "dimensions_of_bonding": 3, "is_polar": false, "nearest_neighbours_Å": {"Co–Co": 2.43, "Ni–Ni": 2.43}, "neighbours": {"Co": "4 Co at 2.43 Å and 8 Ni at 2.49 Å [cuboctahedron]", "Ni": "4 Ni at 2.43 Å and 8 Co at 2.49 Å [cuboctahedron]"}, "lowest_mixture_of_other_formulas": [{"formula": "Co3Ni", "space_group": "P6_3/mmc", "share_of_atoms": 0.609, "formation_energy_eV_per_atom": -0.021, "structure_is_from": "the Materials Project"}, {"formula": "CoNi8", "space_group": "I4/mmm", "share_of_atoms": 0.391, "formation_energy_eV_per_atom": -0.007, "structure_is_from": "Alexandria"}], "energy_above_that_mixture_meV_per_atom": 3}, "measured": ["Measured on Co0.5Ni0.5 (alloy, fcc, Fm-3m): saturation moment per atom 1.173 μB (298 K).", "Measured on Co0.5Ni0.5 (alloy, Fm-3m): saturation moment per atom 1.14 μB."], "notes_on_the_results": {"notes": ["The crystal lies 12 meV per atom above another structure of this formula, one from our own calculations in space group Pmma. That structure has a formation energy of −0.024 eV per atom and 10.6 Å³ per atom, and is listed with 4 atoms in its primitive cell. On its own mesh of k-points, that structure's gap is zero in r²SCAN.", "The relaxed crystal is itself among the listed phases, one built by analogy with a form of FeNi."]}, "run_times": {"relaxation_and_ground_state": ["The learned potential PET-OMat, first guess at the structure, which DFT may not use (2 atoms): 10 s on 4 vCPUs (AMD EPYC).", "r²SCAN single point, 14 runs: from 4 s (2 atoms, 392 k-points, spin-polarised) to 37 s (4 atoms, 1,764 k-points, spin-polarised, light settings) on 4 vCPUs (AMD EPYC), summing to 4.5 min.", "r²SCAN single point, 3 runs (spin-polarised, light settings): from 18 s (4 atoms, 2,000 k-points) to 35 s (8 atoms, 1,000 k-points) on 16 vCPUs (AMD EPYC), summing to 71 s.", "r²SCAN relaxation, 2 runs (spin-polarised): 30 s (4 atoms, 864 k-points, 6 steps) and 58 s (2 atoms, 4,050 k-points, 5 steps) on 4 vCPUs (AMD EPYC).", "r²SCAN relaxation, 5 runs (spin-polarised): from 18 s (4 atoms, 882 k-points, 4 steps) to 80 s (8 atoms, 448 k-points, 12 steps) on 16 vCPUs (AMD EPYC), summing to 3.8 min.", "r²SCAN single point with band energies (2 atoms, 9,386 k-points, bands at 788 k-points, spin-polarised): 47 s on 4 vCPUs (AMD EPYC).", "Together these used 1.8 vCPU-hours."]}}